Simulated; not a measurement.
{"formula": "KTaS5", "space_group": "P2_1/c", "property": "orbital make-up of the electronic states", "method": {"name": "r²SCAN, with Löwdin's projections of the states", "program": "our DFT code", "known_error": "In our tests on 61 crystals, our DFT code and VASP agreed within 0.05 eV on a centre and 1 point on a share nine times in ten, but another choice of orbitals often changes a share by 10 to 60% of itself, and typically moves a centre by 0.1 eV, or by 0.3 for an early metal's d and 0.7 for a metal's p."}, "notes": ["Our DFT code projects the states on free atoms' orbitals, made orthogonal by Löwdin's method, and our own script averages over energy, so counts and shares are approximate.", "A shell's centre is the mean energy of the middle 80% of its filled states, over all its element's atoms, and its marks are the means around their 10% and 90% points. Its count includes its share of the bonds, so a formally empty shell has one too.", "Energies are from the valence-band top, and states are counted down to −17 eV. A shell may have gaps between its marks, so its centre is a mean and needn't be a level. Weight in a distant band can pull a mark far out, and the centre too.", "The shares of the highest filled and the lowest empty state are means over any states that are degenerate with them. Those within 0.3 eV can differ, since a flatter band nearby can outweigh that state.", "The rest of the states lies in shells that aren't named, such as most elements' outer s, or in no orbital, as between the atoms. Most metals' empty p shells aren't projected on, so their neighbours' counts and shares take in part of that weight.", "These states are calculated without spin–orbit coupling, which would split Ta 5d.", "The remaining notes are on the crystal's structure and ground state.", "The gap in r²SCAN is typically 20 to 30% too narrow, by our tests."], "values": {"filled_shells": {"K 3p": {"electrons_per_atom": 6.0, "centre_eV": -13.34, "lower_mark_eV": -13.4, "upper_mark_eV": -13.3}, "Ta 5d": {"electrons_per_atom": 3.7, "centre_eV": null, "lower_mark_eV": null, "upper_mark_eV": -1.1}, "S 3p": {"electrons_per_atom": 4.4, "centre_eV": -2.99, "lower_mark_eV": -6.3, "upper_mark_eV": -0.5}}, "shares_within_0.3_eV_of_the_valence_band_top_percent": {"S 3p": 90, "Ta 5d": 7, "the rest": 3}, "shares_within_0.3_eV_of_the_conduction_band_bottom_percent": {"S 3p": 48, "Ta 5d": 42, "the rest": 10}, "shares_of_the_highest_filled_state_percent": {"S 3p": 90, "Ta 5d": 8, "the rest": 2}, "shares_of_the_lowest_empty_state_percent": {"S 3p": 51, "Ta 5d": 36, "the rest": 13}}, "structure": {"cell": {"a": 15.388, "b": 6.466, "c": 15.615, "beta": 120.47}, "sites": [["K", "4e", 0.1493, 0.1392, 0.0852], ["K", "4e", 0.3496, 0.6371, 0.9323], ["Ta", "4e", 0.0362, 0.0659, 0.7444], ["Ta", "4e", 0.4649, 0.5815, 0.7084], ["S", "4e", 0.0402, 0.6508, 0.3775], ["S", "4e", 0.0572, 0.5966, 0.1094], ["S", "4e", 0.1112, 0.7308, 0.7378], ["S", "4e", 0.1237, 0.1622, 0.3751], ["S", "4e", 0.2046, 0.2167, 0.8128], ["S", "4e", 0.297, 0.7385, 0.6056], ["S", "4e", 0.3754, 0.6464, 0.2496], ["S", "4e", 0.3885, 0.2471, 0.6263], ["S", "4e", 0.4453, 0.083, 0.0538], ["S", "4e", 0.4594, 0.1342, 0.3372]], "relaxed_in": "r²SCAN", "starting_structure": "a measured one from the Crystallography Open Database"}, "ground_state": {"method": "r²SCAN", "program": "our DFT code", "energy_above_hull_meV_per_atom": 0, "magnetic_order": "none"}, "notes_on_the_results": {"notes": ["Part of Ta 5d lies far down, among the s bands, which pull its lower mark down to −10.9 eV, and can pull its centre too, which comes out at −3.75 eV, so neither is given as a value.", "The highest energy at which K 3p holds most of the states is −13.23 eV, and the next band begins 0.90 eV above that."]}, "run_times": {"this_property": ["Our DFT code, r²SCAN single point with density of states (56 atoms, 36 k-points, 225-point k-mesh for the density of states): 7.5 min on 16 vCPUs (AMD EPYC)."]}}